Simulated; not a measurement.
{"formula": "Ba2Pt6SnSb", "space_group": "C2/m", "property": "Mössbauer parameters", "of": {"nucleus": "119Sn"}, "method": {"name": "r²SCAN", "program": "dft", "known_error": "In our tests its isomer shifts missed 27 measured ones by 0.12 mm/s on average, and its splittings were typically a quarter off, and too large for tin(II)."}, "notes": ["The parameters are for atoms at rest. Velocities are for the γ ray of 23.87 keV. The splitting has the sign of eQVzz, for the excited level's tabulated quadrupole moment Q of −132 mb (Stone, IAEA, INDC(NDS)-0833, 2021).", "The isomer shift is against CaSnO₃ or SnO₂, from the density at the nucleus by a straight line that is fitted to the measured shifts of 27 sites. How well it ranks similar crystals hasn't been tested.", "Spin–orbit coupling is left out, which can move the gradients at and beside Pt, Sn and Sb. In our tests it moved some heavy elements' by next to nothing, and Bi's in Bi₂Se₃ by over half."], "structure": {"cell": {"a": 13.009, "b": 5.677, "c": 8.837, "beta": 132.48}, "sites": [["Ba", "4i", 0.251, 0, 0.8043], ["Pt", "4i", 0.2489, 0, 0.3829], ["Pt", "8j", 0.0333, 0.2469, 0.2859], ["Sn", "2a", 0, 0, 0], ["Sb", "2d", 0, 0.5, 0.5]], "relaxed_in": "r²SCAN", "starting_structure": "a calculated one from the Alexandria database"}, "values": {"sites": {"Sn": {"isomer_shift_mm_per_s": 1.48, "quadrupole_splitting_mm_per_s": 1.23, "Vzz_1e21_V_per_m2": -14.8, "asymmetry": 0.22, "Vzz_axis": "at 37° to its shortest bond (to Pt)"}}}, "ground_state": {"method": "r²SCAN", "program": "dft", "energy_above_hull_meV_per_atom": 38, "magnetic_order": "none"}, "notes_on_the_results": {"notes": ["By Löwdin's projections, Sn's valence shell holds 1.33 s and 2.82 p electrons, of which the p orbital along the axis of Vzz holds 1.02 electrons, and the two across it 0.90 each on average. These counts move charge from anions to cations, so they compare only between sites with like neighbours, and to about 0.03 electron. In our tests an imbalance of under 0.2 electron followed the gradient poorly. In a few test crystals an s electron was worth about +3.6 mm/s of shift, and a p electron −0.4."]}, "run_times": {"this_property": ["r²SCAN single point with electric field gradients, 2 runs (10 atoms): 25 s (768 k-points) and 53 s (1,792 k-points) on 16 vCPUs (AMD EPYC).", "r²SCAN single point (10 atoms, 360 k-points): 20 s on 16 vCPUs (AMD EPYC).", "Together these used 26 vCPU-minutes."]}}